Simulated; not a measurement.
{"film": "amorphous InGaZnO₄ of low density (5.24 g/cm³)", "defect": "an oxygen vacancy", "method": "Plane-wave PAW DFT in VASP 6.6.1, with the potentials In_d, Ga_d_GW, Zn, O and H, at 450 eV, in a periodic amorphous cell of about 72 metal atoms, made self-consistent at the one k-point (¼, ¼, ¼). Each run begins with a rough one in PBEsol, which in a charged cell gives a BRMIX warning, as it starts from neutral atoms. Every run is a single point at a structure that r²SCAN relaxed in our DFT code, in a cell that a learned potential had quenched. A defect's structure is a minimum from a search about one site. It needn't be the lowest there, nor its charge the stable one. The cell has one defect for about 100 O, and a uniform background cancels any charge. Its O are matched to the perfect film's by the least movement, which also names any vacant site, and a distance from the defect is from the nearest of that site and its H. r²SCAN and LAK are meta-GGAs, and HSE06 is a screened hybrid. A hyperfine coupling, as ESR or ENDOR sees it, is between the cell's one unpaired electron and a nucleus, with the atoms at rest, scalar relativity and no spin–orbit coupling. It has an isotropic (Fermi contact) part and a dipolar one, and its principal values include both. The core's polarisation is included for O, and left out for the metals. The nuclear g-factors are 5.586 for ¹H, −0.758 for ¹⁷O, 1.231 for ¹¹⁵In, 1.344 for ⁶⁹Ga and 0.350 for ⁶⁷Zn, from PySCF's table. An atom's spin is that within its own sphere, so the atoms' spins add up to less than one, and H's small sphere holds only about 37% of a neutral H atom's. The spread is the share of the atoms over which the spin lies, by the participation ratio of their spins' sizes. The pattern's standard deviation is that in field of all the ESR lines together, resolved splittings included, from the couplings of all the cell's In, Ga and H, taken as those isotopes, over all directions, at a g of 2 and in a much greater field. It isn't one line's width, and where one nucleus gives most of it, ESR may see separate lines. In, Ga and Zn count as bonded to O within 2.65, 2.35 and 2.5 Å, and to H within 2.45, 2.2 and 2.25, and H to O within 1.3.", "film's_making": "The film is modelled by 8 cubic, periodic and stoichiometric cells of 168 atoms, with no surface and no hydrogen of their own. A learned potential cooled each from a melt, at 10 K/ps from 1,900 to 700 K, in a swollen box that it then released, which left it less dense, with wider voids. r²SCAN relaxed the cells to zero pressure, though a cube keeps a shear stress of about 1 GPa, and aged them: it put a vacancy (neutral, and +2) or a proton at each O, or a hydride beside each metal atom, relaxed, undid that and relaxed again, and kept any form that was over 0.04 eV lower with no O–O or metal–metal bond. A wider search can still find lower ones. A sputtered or ALD film isn't made so, and its structure may differ.", "known_errors": "Such a form is almost never the stable one, and many sites have none. Of about 2,100, 99% lay over the mean of the two neighbouring charges in HSE06, and a neutral H atom by 1.7 to 3.2 eV. In eight small radicals in r²SCAN, each element's largest principal values were on average within 3% of those of PySCF with all electrons. In another, whose spin lies in a p orbital of O, r²SCAN's isotropic part there was 50% too large, and HSE06's 4%. At a Zn with spin in its d shell, the core's term that is left out can exceed the isotropic coupling. In six defects' cells in r²SCAN, four k-points moved the largest isotropic coupling by at most 3%, though in three the gap closed, so a larger cell, which wasn't tried, might not hold the electron so. LAK's and HSE06's values are at r²SCAN's structure, and would differ at their own. No second code has repeated a film.", "lab_check": "Against the largest principal values at ten nuclei, of interstitial Zn in ZnSe, H in CaF₂, muonium in MgO and the radicals ZnH, GaO and InO, HSE06's median miss was 5%, with eight within 30%, which passes our bars of 15% and three quarters. r²SCAN's was 5%, and LAK's 6%. But the only Ga and In among them, in GaO and InO, were 46 and 68% too small in HSE06, 30 and 44% in r²SCAN, and 10 and 12% in LAK. We found no measured coupling of a vacancy, or in a film.", "series": "Hyperfine couplings: oxygen vacancies in amorphous InGaZnO₄ of low density (5.24 g/cm³)", "cell": {"name": "cell 7, site 142, from a later search", "atoms_with_no_defect": "In24 Ga24 Zn24 O96", "side_Å": 13.43, "film's_density_g/cm³": 5.24}, "charge": "+1", "metals_about_the_vacant_site_in_the_perfect_film": "Ga2Zn2", "atoms_within_4_Å_of_the_defect_or_described_below,_by_their_numbers_in_this_cell,_xyz_in_Å": "the vacant site: 0.00 0.00 0.00; Ga 41: 0.38 -1.01 1.36; Zn 58: -1.92 -0.41 -0.87; Zn 59: -0.72 2.12 0.63; Ga 37: 1.81 1.41 -1.30; O 166: 0.52 2.57 -0.66; O 91: 2.70 0.30 -0.16; O 129: 0.49 0.20 2.73; O 106: -2.44 1.37 0.06; O 78: 1.78 -2.15 1.05; O 163: 1.12 0.43 -2.74; O 86: -0.78 -2.36 1.95; O 136: -1.92 0.61 -2.49; O 138: -2.72 -2.00 -0.45; Zn 64: 3.12 -1.63 -0.21; O 141: -1.55 2.68 2.29; Ga 44: -2.87 1.96 -1.70; O 92: -2.34 -0.15 3.11; In 22: 1.66 -0.32 4.48; In 15: 4.65 0.63 -0.96", "about_this_form": ["This form is a minimum in r²SCAN, but not in HSE06. Relaxing it in HSE06 in our DFT code led to another structure, with a move of 0.7 Å and a formation energy about 0.1 eV lower. All values here, HSE06's included, are at r²SCAN's structure."], "electrons": "one more than O²⁻, OH⁻, H⁻ and H₂ need", "spin's_spread": {"r²SCAN": 0.037, "LAK": 0.039, "HSE06": 0.033}, "atom_with_the_most_spin_in_its_sphere": {"r²SCAN": "Ga 41", "LAK": "Ga 41", "HSE06": "Ga 41"}, "nuclei,_which_are_any_H_and_the_atoms_with_the_most_spin_or_contact_density": [{"nucleus": "⁶⁹Ga of atom 41", "neighbours": "O at 1.83, 1.83 and 1.88 Å; nearest metal Ga at 3.14 Å", "from_the_defect_Å": 1.73, "in_the_perfect_film": "O at 1.82, 1.82, 1.85 and 1.86 Å; nearest metal Ga at 3.09 Å", "moved_from_there_Å": 0.17, "spin_in_s,_p_and_d": {"r²SCAN": "0.096 0.102 0.008", "LAK": "0.096 0.098 0.007", "HSE06": "0.100 0.105 0.010"}, "isotropic_coupling_MHz": {"r²SCAN": 1853, "LAK": 1877, "HSE06": 1897}, "principal_values_MHz": {"r²SCAN": [1786, 1789, 1984], "LAK": [1807, 1810, 2015], "HSE06": [1827, 1830, 2035]}}, {"nucleus": "¹⁷O of atom 129", "neighbours_(and_how_many_O_each_metal_has)": "Ga at 1.83 Å (3 O), In at 2.15 Å (5 O), In at 2.17 Å (5 O)", "from_the_defect_Å": 2.78, "in_the_perfect_film": "Ga at 1.82 Å (4 O), In at 2.12 Å (5 O), In at 2.13 Å (5 O)", "moved_from_there_Å": 0.15, "spin_in_s,_p_and_d": {"r²SCAN": "0.007 0.052 0.000", "LAK": "0.007 0.056 0.000", "HSE06": "0.008 0.052 0.000"}, "isotropic_coupling_MHz": {"r²SCAN": -64.5, "LAK": -65.0, "HSE06": -64.9}, "principal_values_MHz": {"r²SCAN": [-53.8, -54.3, -85.6], "LAK": [-54.7, -54.9, -85.6], "HSE06": [-54.0, -54.6, -86.1]}}, {"nucleus": "¹⁷O of atom 86", "neighbours_(and_how_many_O_each_metal_has)": "Ga at 1.83 Å (4 O), Ga at 1.88 Å (3 O), In at 2.09 Å (5 O)", "from_the_defect_Å": 3.16, "in_the_perfect_film": "Ga at 1.84 Å (4 O), Ga at 1.85 Å (4 O), In at 2.10 Å (5 O)", "moved_from_there_Å": 0.08, "spin_in_s,_p_and_d": {"r²SCAN": "0.004 0.040 0.000", "LAK": "0.004 0.043 0.000", "HSE06": "0.004 0.039 0.000"}, "isotropic_coupling_MHz": {"r²SCAN": -37.3, "LAK": -38.9, "HSE06": -38.0}, "principal_values_MHz": {"r²SCAN": [-29.0, -29.2, -53.9], "LAK": [-30.7, -30.7, -55.3], "HSE06": [-29.6, -30.0, -54.4]}}, {"nucleus": "⁶⁷Zn of atom 58", "neighbours": "O at 1.83, 1.91 and 2.08 Å; nearest metal Ga at 2.68 Å", "from_the_defect_Å": 2.15, "in_the_perfect_film": "O at 1.85, 1.94, 2.03 and 2.16 Å; nearest metal Ga at 2.73 Å", "moved_from_there_Å": 0.12, "spin_in_s,_p_and_d": {"r²SCAN": "0.008 0.019 0.013", "LAK": "0.006 0.018 0.015", "HSE06": "0.009 0.020 0.010"}, "isotropic_coupling_MHz": {"r²SCAN": 35.0, "LAK": 24.5, "HSE06": 37.9}, "principal_values_MHz": {"r²SCAN": [28.6, 32.5, 43.9], "LAK": [17.4, 21.9, 34.3], "HSE06": [31.8, 35.0, 46.8]}}, {"nucleus": "¹¹⁵In of atom 22", "neighbours": "O at 2.10, 2.11, 2.12, 2.14 and 2.17 Å; nearest metal Ga at 3.13 Å", "from_the_defect_Å": 4.79, "in_the_perfect_film": "O at 2.09, 2.11, 2.11, 2.12 and 2.15 Å; nearest metal Ga at 3.17 Å", "moved_from_there_Å": 0.11, "spin_in_s,_p_and_d": {"r²SCAN": "0.005 0.003 0.001", "LAK": "0.005 0.003 0.001", "HSE06": "0.005 0.003 0.001"}, "isotropic_coupling_MHz": {"r²SCAN": 157, "LAK": 135, "HSE06": 135}, "principal_values_MHz": {"r²SCAN": [153, 153, 164], "LAK": [131, 131, 143], "HSE06": [131, 131, 143]}}, {"nucleus": "¹¹⁵In of atom 15", "neighbours": "O at 2.04, 2.11, 2.13, 2.27 and 2.35 Å; nearest metal Zn at 2.83 Å", "from_the_defect_Å": 4.79, "in_the_perfect_film": "O at 2.02, 2.05, 2.07 and 2.15 Å; nearest metal Zn at 2.96 Å", "moved_from_there_Å": 0.58, "spin_in_s,_p_and_d": {"r²SCAN": "0.003 0.001 0.000", "LAK": "0.003 0.001 0.000", "HSE06": "0.003 0.001 0.000"}, "isotropic_coupling_MHz": {"r²SCAN": 96.3, "LAK": 83.8, "HSE06": 77.2}, "principal_values_MHz": {"r²SCAN": [94.9, 95.0, 99.0], "LAK": [82.1, 82.3, 86.9], "HSE06": [75.9, 76.0, 79.9]}}], "ESR_pattern's_standard_deviation_mT": {"whole": {"r²SCAN": 77.4, "LAK": 77.4, "HSE06": 78.2}, "without_the_nucleus_that_adds_most": {"r²SCAN": 22.3, "LAK": 18.8, "HSE06": 18.9}}, "run_times": ["r²SCAN single point with spin, and hyperfine couplings, in VASP (167 atoms): 3,218 s on 16 vCPUs (AMD EPYC).", "LAK single point with spin, and hyperfine couplings, in VASP (167 atoms): 2,660 s on 16 vCPUs (AMD EPYC).", "HSE06 single point with spin, and hyperfine couplings, in VASP (167 atoms): 5,296 s on 32 vCPUs (AMD EPYC)."]}